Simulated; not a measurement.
{"formula": "CsCaPuBr6", "space_group": "P-31c", "property": "electric field gradients and quadrupole couplings", "method": {"name": "r²SCAN+U (U = 1 eV on Pu)", "program": "dft", "known_error": "In our tests on 74 crystals, none a known magnet or with a U, 83 quadrupole couplings lay typically 10% from the measured ones, but small ones can be far off, and in four salts with nearly degenerate d orbitals Fe's Mössbauer splittings were mostly 1.6 to 3 times too large."}, "notes": ["The gradients are for atoms at rest. Vzz is the tensor's principal value of largest size. A coupling is the size of eQVzz/h, for the isotope's tabulated quadrupole moment Q (Stone, IAEA, INDC(NDS)-0833, 2021).", "Spin–orbit coupling is left out, which can move the gradients at and beside Pu. In our tests it moved some heavy elements' by next to nothing, and Bi's in Bi₂Se₃ by over half.", "The remaining notes are on the crystal's structure and ground state.", "With spin–orbit coupling a gap in r²SCAN+U is usually too narrow, so it needn't be nearer the real one than the gap without.", "r²SCAN+U can choose the wrong magnetic order, or give one to a crystal that really has none."], "caution": "Some of these results are doubtful; see the notes after them.", "structure": {"cell": {"a": 7.546, "c": 15.892}, "sites": [["Cs", "2b", 0, 0, 0], ["Ca", "2c", "1/3", "2/3", 0.25], ["Pu", "2d", "2/3", "1/3", 0.25], ["Br", "12i", 0.0007, 0.374, 0.646]], "relaxed_in": "r²SCAN+U (U = 1 eV on Pu)", "starting_structure": "a calculated one from the Alexandria database"}, "values": {"sites": {"Cs": {"Vzz_1e21_V_per_m2": -2.5, "asymmetry": 0.19, "isotope": "133Cs", "quadrupole_coupling_size_MHz": 0.207, "highest_NQR_line_MHz": 0.044}, "Ca": {"Vzz_1e21_V_per_m2": -0.107, "asymmetry": 0.17, "isotope": "43Ca", "quadrupole_coupling_size_MHz": 0.105, "highest_NQR_line_MHz": 0.023}, "Pu": {"Vzz_1e21_V_per_m2": null}, "Br": {"Vzz_1e21_V_per_m2": -7.7, "asymmetry": 0.8, "isotope": "79Br", "quadrupole_coupling_size_MHz": 57.4, "highest_NQR_line_MHz": 31.6}}}, "ground_state": {"method": "r²SCAN+U", "program": "dft", "energy_above_hull_meV_per_atom": 19, "magnetic_order": "ferromagnetic", "kind_of_order_is_decided_in_this_method": false}, "notes_on_the_results": {"notes": ["In 10²¹ V/m², Vzz comes out as +5.89 (asymmetry 0.35) at Pu. That isn't given as a value, since the f shell may be partly filled, and this calculation can't be relied on for which of its orbitals are filled.", "By Löwdin's projections, Br's p orbital along the axis of Vzz holds 1.86 electrons, and the two across it 1.78 each on average. These counts move charge from anions to cations, so they compare only between sites with like neighbours, and to about 0.03 electron. In our tests an imbalance of under 0.2 electron followed the gradient poorly.", "The gradients are those of the magnetic state, whose order, uneven filling of the orbitals or slight distortion can give a site a gradient or an asymmetry that the structure's symmetry forbids. Where it makes a site's atoms differ, the largest is given. Vzz runs from −7.70 to −6.56 at Br. An NQR line leaves out the hyperfine field of that order, which would split it.", "Where the asymmetry is near 1, Vzz's sign and axis say little.", "The remaining notes are on the crystal's structure and ground state.", "The ground state's moments on plutonium are the spins alone, without the orbital moments that spin–orbit coupling brings. The real moments on plutonium, and their order, may be quite different, or they may vanish.", "The magnetic order is undecided, since the lowest states are too close to rank with confidence. The spins lie 7.5 Å or more apart and hardly couple, so they would be paramagnetic at all but the lowest temperatures.", "An order of the f orbitals shifts atoms by up to 0.03 Å, which is averaged out in the structure that is given.", "The electrons with a U may settle in several states, and this is the lowest that a search found in this cell."]}, "run_times": {"this_property": ["r²SCAN+U single point with electric field gradients (18 atoms, 60 k-points, spin-polarised): 1.9 min on 16 vCPUs (Intel Xeon).", "r²SCAN+U single point (18 atoms, 60 k-points, spin-polarised): 2.8 min on 16 vCPUs (Intel Xeon).", "Together these used 75 vCPU-minutes."]}}